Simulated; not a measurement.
{"formula": "ZrO2", "space_group": "Fm-3m", "property": "the optical frequencies, with the atoms that move in each", "method": {"name": "lattice dynamics at Γ, starting from the crystal as relaxed in vdW-DF-cx", "program": "VASP 6.6.1", "run_in": "vdW-DF-cx", "as_run": ["VASP calculated the vibrations at Γ from displacements in vdW-DF-cx, for the relaxed crystal."], "in_general": "The harmonic frequencies at the zone centre of the primitive cell are calculated in the ground state's own method and magnetic order, for a metal or an insulator. They leave out the longitudinal shift, anharmonicity and the rest of the zone, so they can't show that a crystal is stable. Against 15 or more crystals' measurements, r²SCAN's and HSE06's highest frequency was typically 2 or 3% off, more if soft. Our DFT code gives the force constants, or VASP the forces on displaced atoms, from which our own scripts take them. The scripts impose the crystal's symmetry and the acoustic sum rule, and find the modes.", "caveats": ["Pure ZrO₂ is cubic only when very hot. Cubic crystals measured at room temperature usually hold Y or Ca, with O vacancies. This is the pure oxide."]}, "notes": ["VASP calculated the vibrations at Γ from displacements in vdW-DF-cx, for the relaxed crystal."], "structure": {"cell": {"a": 5.076}, "sites": [["Zr", "4a", 0, 0, 0], ["O", "8c", 0.25, 0.25, 0.25]], "relaxed_in": "vdW-DF-cx", "starting_structure": "a measured one from the Crystallography Open Database"}, "values": {"lowest_optical_vibration_at_Γ_in_cm⁻¹": 254, "highest_vibration_at_Γ_without_the_longitudinal_shift_in_cm⁻¹": 571}, "notes_on_the_results": {"notes": ["Optical vibrations at Γ in cm⁻¹, each with the element that has the largest share of its kinetic energy: 254 (×3, 74% O), 571 (×3, 100% O). In a polar crystal these are the transverse frequencies.", "Each element's frequency in cm⁻¹, if one of its atoms moved in every primitive cell, all in step, with the other atoms held, as a root mean square over sites and directions: Zr 129 and O 433. That leaves out the forces between an atom and its own copies, the nearest 3.6 Å away, so an atom that moved alone could be far faster. The root mean square of all the frequencies at Γ, with the three acoustic ones as zero, is 361 cm⁻¹."]}, "run_times": {"this_calculation": ["VASP, vdW-DF-cx forces in one displaced cell for Γ phonons, 4 runs (3 atoms, 7×7×7 k-mesh): 16 to 43 s each on 16 vCPUs (AMD EPYC), summing to 1.7 min."]}}